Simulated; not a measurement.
{"formula": "CuInS2", "space_group": "P-4m2", "property": "large polarons", "method": {"name": "r²SCAN, by Fröhlich's model and Feynman's solution of it, from the band masses, the Born charges and the vibrations at Γ", "program": "dft", "known_error": "In our tests on six simple semiconductors and halides, the electrons' coupling lay within 20% of the value that follows from measurements in five (listed by Devreese, arXiv:cond-mat/0004497) and was half of it in CuCl (whose measured phonon we took from memory), and holes, edges of d or f bands and compounds of Pb, Bi or Po weren't tested."}, "notes": ["Spin–orbit coupling is left out. Where an edge is made of the levels of In, other than s levels, it can change that carrier's mass severalfold, and the other values change with the mass.", "Masses are in electron masses, at the polar phonons' energy from each band edge, and α is the Fröhlich coupling. The model leaves out short-range forces, which can trap a carrier whatever its α.", "The remaining notes are on the crystal's structure and ground state.", "r²SCAN puts Cu's and Ag's filled d levels too high, so such a compound's gap is typically 0.6 to 1.1 eV too narrow, and can close."], "caution": "Some of these results are doubtful; see the notes after them.", "structure": {"cell": {"a": 3.932, "c": 5.489}, "sites": [["Cu", "1a", 0, 0, 0], ["In", "1c", 0.5, 0.5, 0.5], ["S", "2g", 0, 0.5, 0.222]], "relaxed_in": "r²SCAN", "starting_structure": "a calculated one from the Open Quantum Materials Database"}, "values": {"electron_frohlich_coupling": 0.167, "electron_polaron_binding_meV": 5.6, "electron_polaron_mass_m_e": 0.092, "hole_frohlich_coupling": 0.518, "hole_polaron_binding_meV": 17, "hole_polaron_mass_m_e": 1.0, "mean_longitudinal_polar_phonon_meV": 33}, "ground_state": {"method": "r²SCAN", "program": "dft", "energy_above_hull_meV_per_atom": 0, "magnetic_order": "none"}, "notes_on_the_results": {"notes": ["ε∞ is 9.06 and ε₀ is 12.1, and 1/ε∞ − 1/ε₀, as a mean over directions, is 0.0280. The longitudinal polar modes that screen most lie between 29 and 41 meV.", "Electrons, at Γ: the conductivity mass is 0.090, and α uses ⟨√m⟩² = 0.083. Summed over the polar modes, α is 0.17, and with a mean phonon of 33 meV the length √(ħ/2mω) is 37.2 Å. The polaron is bound by 5.6 meV, and its mass is 0.092.", "Holes, at Γ: the conductivity mass is 0.92, and α uses ⟨√m⟩² = 0.83, over 3 bands. Summed over the polar modes, α is 0.52, and with a mean phonon of 33 meV the length √(ħ/2mω) is 11.7 Å. The polaron is bound by 17.4 meV, and its mass is 1.0. By direction and band, the masses run from about 0.084 to 3.1 or more, so one mass stands for them only roughly.", "Each band within 0.12 eV of an edge is calculated out to 0.4 Å⁻¹ from it, and interpolated smoothly between the calculated directions. The conductivity mass is from the carriers' mean squared speed in those bands, by Boltzmann's weights. Their kT is set to two fifths of the phonons' energy, so that a parabolic band's current would be carried at that energy.", "For the coupling and the range of masses, a band is taken as a parabola in each direction, which understates α and the polaron's mass where it flattens further out. Where it doesn't reach the phonons' energy, the parabola is fitted where it comes nearest to that, and is rough. In the coupling, a split-off band counts by its Boltzmann factor at 300 K, or is left out if it's over 0.04 eV away and flat in some direction. A polaron's mass is the conductivity mass times the factor that Feynman's whole solution gives for the ellipsoid that best fits its band.", "With so narrow a calculated gap, ε∞ and a light band's mass can be far off, and the polarons' values with them."]}, "run_times": {"this_property": ["r²SCAN DFPT Γ-point phonons, permittivity and Born charges with their ground state (4 atoms, 490 k-points, 3,072-point k-mesh for the field's response in a reduced basis): 2.0 min on 16 vCPUs (AMD EPYC).", "r²SCAN single point with band energies (4 atoms, 256 k-points, bands at 49 k-points): 6 s on 4 vCPUs (Intel Xeon).", "Together these used 32 vCPU-minutes."]}}